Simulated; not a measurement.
{"formula": "Au2InAlTe4", "space_group": "I-4", "property": "surface energy and band edges", "of": {"face": "(1 0 2)", "terminations": ["Te (out of Au2InAlTe3), with Te at 2.06 Å beneath it as cut", "Au2InAlTe2 (out of Au2InAlTe3), with Te at 0.11 Å beneath it as cut"]}, "method": {"name": "r²SCAN+rVV10 on a slab", "program": "dft"}, "notes": ["The cut shares one plane's atoms unevenly between the two sides, and a face that ends in a whole plane can have very different values.", "The cut breaks 5.4 Au–Te (2.72 to 2.73 Å), 2.7 In–Te (2.81 Å) and 0.9 Al–Te (2.64 Å) bonds per nm², for the two new faces together.", "The slab's two sides differ, so its energy and stress are their means, and any pair of numbers is in the order of the terminations.", "The slab is bare and stoichiometric. A learned potential (PET-OMat) chose its cut.", "The values leave out spin–orbit coupling.", "The remaining notes are on the crystal's structure and ground state.", "The ground state's two gaps alone don't show whether spin–orbit coupling has inverted the bands.", "Without spin–orbit coupling, a narrow gap in r²SCAN+rVV10 of a compound of Sb, Te, Hg or Tl can be too wide as well as too narrow.", "With spin–orbit coupling a gap in r²SCAN+rVV10 is usually too narrow, unless the bands are inverted, so it needn't be nearer the real one than the gap without."], "caution": "Some of these results are doubtful; see the notes after them.", "values": {"mean_surface_energy_J_per_m2": null, "ionisation_energy_eV": null, "electron_affinity_eV": null}, "structure": {"cell": {"a": 6.312, "c": 12.503}, "sites": [["Au", "2a", 0, 0, 0], ["Au", "2c", 0, 0.5, 0.25], ["In", "2b", 0, 0, 0.5], ["Al", "2d", 0, 0.5, 0.75], ["Te", "8g", 0.2375, 0.2502, 0.8694]], "relaxed_in": "r²SCAN+rVV10", "starting_structure": "a calculated one from the Open Quantum Materials Database", "slab": {"atoms": 64, "thickness_A": 17.8, "surface_cell": {"a": 6.31, "b": 17.77, "gamma": 90.0}}}, "ground_state": {"method": "r²SCAN+rVV10", "program": "dft", "energy_above_hull_meV_per_atom": 46, "magnetic_order": "none"}, "notes_on_the_results": {"notes": ["As cut, the slab seems to have an electric field inside, from a polar cut or from charge that passes between its sides, and it wasn't relaxed. Another termination of this face needn't have one. Such a field tilts a slab's levels, and makes its energy depend on its thickness. So its figures are unreliable, and none is given as a value."], "on_the_method": {"known_error": "None applies, since it gives no value."}}, "run_times": {"this_property": ["The learned potential PET-OMat, first guess at the structure, which DFT may not use (8 atoms): 7 s on 4 vCPUs (Intel Xeon).", "The learned potential PET-OMat, screening and relaxations of candidate slabs, 4 runs (at most 128 atoms): from 27 s (1 face) to 5.1 min (14 faces) on 16 vCPUs, summing to 8.2 min.", "r²SCAN+rVV10 single point, 22 runs: from 11 s (8 atoms, 160 k-points) to 7.0 min (64 atoms, 10 k-points, cell with vacuum) on 16 vCPUs, summing to 39 min.", "r²SCAN+rVV10 single point, 3 runs (8 atoms): from 25 s (128 k-points) to 40 s (160 k-points) on 4 vCPUs (Intel Xeon), summing to 98 s.", "r²SCAN+rVV10 relaxation in a fixed cell, 7 runs (cell with vacuum): from 38 s (24 atoms, 12 k-points, 6 steps) to 6.3 min (64 atoms, 8 k-points, 9 steps) on 16 vCPUs, summing to 14 min.", "r²SCAN+rVV10 single point with band energies, 3 runs (cell with vacuum): from 71 s (32 atoms, 20 k-points, bands at 20 k-points) to 4.3 min (40 atoms, 16 k-points, bands at 20 k-points) on 16 vCPUs, summing to 9.4 min.", "r²SCAN+rVV10 single point with band energies (8 atoms, 75 k-points, bands at 1 k-point): 15 s on 4 vCPUs (Intel Xeon).", "HSE06 single point, 2 runs: 18 s (8 atoms, 75 k-points) and 1.9 min (40 atoms, 3 k-points, cell with vacuum) on 16 vCPUs.", "HSE06 single point with band energies (8 atoms, 75 k-points, bands at 3 k-points): 53 s on 16 vCPUs (AMD EPYC).", "Together these used 20 vCPU-hours.", "These runs were for 7 cuts of its faces together."]}}